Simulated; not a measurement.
{"formula": "MgAg5Au5", "space_group": "P-1", "property": "Mössbauer parameters", "of": {"nucleus": "197Au"}, "method": {"name": "r²SCAN", "program": "dft", "known_error": "Those of linear gold(I) were 11 to 38% too small, and those of square-planar gold(III) up to 1.9 mm/s off, most of all where the measured one is near zero."}, "notes": ["Spin–orbit coupling is left out, which can move the gradients at and beside Au. In our tests it moved some heavy elements' by next to nothing, and Bi's in Bi₂Se₃ by over half.", "Where the asymmetry is near 1, the signs and Vzz's axis say little."], "caution": "Some of these results are doubtful; see the notes after them.", "structure": {"cell": {"a": 5.589, "b": 5.657, "c": 6.749, "alpha": 76.35, "beta": 78.16, "gamma": 78.65}, "sites": [["Mg", "1a", 0, 0, 0], ["Ag", "1c", 0, 0.5, 0], ["Ag", "2i", 0.1448, 0.154, 0.3445], ["Ag", "2i", 0.3615, 0.7737, 0.6914], ["Au", "1d", 0.5, 0, 0], ["Au", "2i", 0.2332, 0.6525, 0.3004], ["Au", "2i", 0.2834, 0.2981, 0.673]], "relaxed_in": "r²SCAN", "starting_structure": "a calculated one from the Alexandria database"}, "values": {"sites": {"Au1": {"isomer_shift_mm_per_s": null, "quadrupole_splitting_mm_per_s": -1.97, "Vzz_1e21_V_per_m2": -18.3, "asymmetry": 0.27, "Vzz_axis": "at 26° to its shortest bond (to Au)"}, "Au2": {"isomer_shift_mm_per_s": null, "quadrupole_splitting_mm_per_s": 1.28, "Vzz_1e21_V_per_m2": 11.7, "asymmetry": 0.46, "Vzz_axis": "at 74° to its shortest bond (to Mg)"}, "Au3": {"isomer_shift_mm_per_s": null, "quadrupole_splitting_mm_per_s": 0.72, "Vzz_1e21_V_per_m2": 5.88, "asymmetry": 0.99}}}, "ground_state": {"method": "r²SCAN", "program": "dft", "energy_above_hull_meV_per_atom": 99, "magnetic_order": "none"}, "notes_on_the_results": {"notes": ["The parameters are for atoms at rest. Velocities are for the γ ray of 77.3 keV. The splitting has the sign of eQVzz, for the ground level's tabulated quadrupole moment Q of +547 mb (Stone, IAEA, INDC(NDS)-0833, 2021). A site's number counts its element's sites in the structure's order.", "At Au1 the isomer shift comes out as +1.98 mm/s.", "At Au2 the isomer shift comes out as +1.29 mm/s.", "At Au3 the isomer shift comes out as +1.39 mm/s.", "At Au3, a coarser mesh of k-points changes the quadrupole splitting by 0.04 mm/s.", "At Au3 the asymmetry is so near 1 that the quadrupole splitting and Vzz have no sign.", "By Löwdin's projections in the DFT code, Au1's d orbitals hold 9.80 electrons, and dxy + dx²−y² − (dxz + dyz)/2 − dz² is +0.03, with z along the axis of Vzz; Au2's d orbitals hold 9.79 electrons, and dxy + dx²−y² − (dxz + dyz)/2 − dz² is −0.04, with z along the axis of Vzz; Au3's d orbitals hold 9.78 electrons, and dxy + dx²−y² − (dxz + dyz)/2 − dz² is +0.01, with z along the axis of Vzz. These counts move charge from anions to cations, so they compare only between sites with like neighbours, and to about 0.03 electron. A positive imbalance makes Vzz more positive, but uneven p orbitals, which aren't counted, often outweigh it.", "The isomer shift is against a source in Pt, from the density at the nucleus by a straight line that is fitted to the measured shifts of 12 sites. It misses those by nearly a fifth of their range, so the shift isn't given as a value."]}, "run_times": {"this_property": ["r²SCAN single point with electric field gradients (11 atoms, 960 k-points): 1.7 min on 16 vCPUs (Intel Xeon).", "r²SCAN single point with electric field gradients on a coarser k-mesh as a check (11 atoms, 486 k-points): 46 s on 16 vCPUs (Intel Xeon).", "r²SCAN single point (11 atoms, 486 k-points): 33 s on 16 vCPUs (Intel Xeon).", "Together these used 49 vCPU-minutes."]}}